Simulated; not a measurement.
{"fragment": "Al(CH3)2Cl", "formula": "AlC2H6Cl", "covered_by": "Al*, 23 in the cell, or 15.7 a nm²", "face": "θ-CuAl₂(001)", "about": "Part of a network of reactions for the thermal atomic layer deposition of CuAl2 on itself. The slab was cut from the crystal at rev-vdW-DF2's lattice (a = 6.044, c = 4.870 Å), and is 7.1 Å thick, with its lowest 55% of atoms held and Al outermost. In rev-vdW-DF2 it had the lowest surface energy of 29 endings of 9 low-index faces that aren't polar, each in its smallest cell, at chemical potentials midway between those of the film's equilibria with its two neighbouring solids. In rev-vdW-DF2's tests of this slab with Cl, CO and an adatom, a finer k-mesh than the energies' moved an energy of adsorption by up to 0.07 eV (5.8%), a wider cell (where the site was the same) by 0.02 eV (1.8%), and more held layers by 0.10 eV (8.0%), where the percentages are of those energies' mean size. The film is taken to be this form of the crystal, though it may grow in another, or be amorphous.", "method": "Plane-wave PAW DFT in our DFT code. rev-vdW-DF2 made the structures and vibrations, from starts that learned potentials proposed, and r²SCAN+rVV10, optB88-vdW and RPBE are single points on those structures. optB88-vdW is close kin to rev-vdW-DF2, so their agreement shows little. RPBE has no dispersion, so it binds large fragments too weakly, to the slab and to each other. A star marks what is adsorbed. Energies are electronic, with no zero-point energy unless they say so. PET-MAD ran with D3 dispersion. The slab is Al64Cu24, with its lowest 48 atoms held, in a cell of 1.46 nm² by 27.5 Å, with a dipole correction. Its k-mesh is 3×3 for structures and 3×3 for energies, which are extrapolated from a Gaussian smearing of 0.2 eV. Each energy had a search for lower electronic states. rev-vdW-DF2's also tested for a magnet, and the other methods have spin only where it found one. In a bond or a structure the slab's atoms are marked (s) and the layer's (l), and z is from the slab's highest atom under the layer alone. Atoms count as bonded within 1.22 times the sum of their covalent radii plus 0.1 Å, and hollows of different stacking aren't told apart. Wavenumbers are with the slab held still, so by the reduced mass the stretch of a bond to one of its atoms is too low, by up to about half where that atom is much the lighter. The layer is held still too, so the stretch of a heavy atom's bond to one of its light atoms can be several times too low. The layer serves as the surface. Its atoms stay near their places in the lowest arrangement found in which all touch the slab, and none of the slab's moves by over about 1.8 Å. Each energy is taken against that layer alone. Whatever the equation names is added to the whole layer. Whether such a layer would form, or last at a process's temperature, isn't tested here.", "the_layer_alone_in_rev-vdW-DF2": {"copies_by_their_bonds": {"Al to 4 Al and 1 Cu": 7, "Al to 1 Al": 6, "Al to 2 Al": 5, "Al to 3 Al": 3, "no bond to the slab": 2}, "contacts_of_bonding_length_between_copies": {"Al–Al": 59}}, "known_errors": ["Against 9 binding energies of H, O and small molecules on Ru, Rh and Ir, derived from measurements, the mean absolute error was 0.33 eV (29% of the mean size) in rev-vdW-DF2, 0.49 (43%) in r²SCAN+rVV10, 0.33 (29%) in optB88-vdW and 0.29 (25%) in RPBE. In rev-vdW-DF2, all of them were too strong. RPBE's error is mostly that of NH₃ and two alkanes, which it binds too weakly or not at all. In rev-vdW-DF2, 7 differences between them of over 0.2 eV (0.61 on average) were 25% off, and 100% had the right sign. So rev-vdW-DF2 missed our pass mark (0.2 eV and 25%, with differences under 50% off and 85% right in sign). Trends between faces are barely tested. No measured case had a halogen, a precursor or a large ligand, or was on Mo or a compound.", "In all 26 whole reactions that were checked against tabulated enthalpies (of metal halides, carbonyls and RuO₄), all four methods put the way from the gaseous precursor to the film too far uphill, by a mean 1.6 to 1.9 eV a molecule (47% to 57% of the mean size). Their spread doesn't show this error, and how it's shared among the steps is unknown.", "That check is of clean faces. Among spectators only two values were checked, water's binding among O on Ru and CO's barrier to burning among O on Rh (with 0.44 of a layer, against the measured 0.5), and the mean absolute error was 0.18 eV (20% of the mean size) in rev-vdW-DF2, 0.33 (37%) in r²SCAN+rVV10, 0.18 (21%) in optB88-vdW and 0.27 (30%) in RPBE. These are too few for a pass.", "A lower arrangement may exist. A fragment that is no step's reactant has seldom had such a start.", "Of 161 random states and tops on covered faces, a search twice as long from another seed found one lower by over 0.1 eV for 29 (18%), by 1.12 eV at most, and only a higher one for 25. It found one for 1 of the 2 that had none.", "In 14 random cases with no spin in the narrower cells, VASP's r²SCAN+rVV10 gave the saddles' heights over their two ends within 0.008 eV of this program's on average (1.0% of their mean size), and 0.04 eV at worst."], "search": "The learned potential PET-MAD relaxed 112 starts, and then 64 changes to the lowest. The starts brought the free molecule down onto the layer, and as that could bond its centre to the surface, 48 more were docked. Another learned potential relaxed the lowest again, with more starts. DFT relaxed 5 of the proposed structures.", "reaction": "Al(CH3)2Cl(g) → Al(CH3)2Cl*", "its_energy_eV": {"covered": {"rev-vdW-DF2": -1.19, "r²SCAN+rVV10": -1.35, "optB88-vdW": -1.24, "RPBE": -0.31, "range": "1.04 eV, 102% of their mean size (0.16 eV without RPBE)", "signs": "agree"}, "clean": {"rev-vdW-DF2": -1.33, "r²SCAN+rVV10": -1.44, "optB88-vdW": -1.39, "RPBE": -0.57}}, "rise_from_the_clean_face_eV": {"rev-vdW-DF2": 0.14, "r²SCAN+rVV10": 0.1, "optB88-vdW": 0.14, "RPBE": 0.25, "range": "0.15 eV, 95% of their mean size (0.04 eV without RPBE)", "signs": "agree"}, "in_rev-vdW-DF2": {"bonded": "Al to 1 Al; Cl to 1 Al", "bonded_on_the_clean_face": "Al to 2 Al; Cl to 1 Al", "bonds_to_the_slab_Å": {"Al1–Al(l)": [2.69], "Cl10–Al(l)": [2.31]}, "own_bonds_Å": {"Al1–C2": 1.97, "Al1–C6": 1.97, "Al1–Cl10": 2.38}, "bader_charge_e": -0.29, "bader_charges_e": {"Al1": 2.08, "C2": -0.71, "C6": -0.71, "Cl10": -0.88}, "work_function_eV": {"the_layer_alone": 4.32, "with_it": 4.39}, "structure_Å": "Al1 0.00 0.00 4.69; C2 0.76 1.67 5.41; H3 0.06 2.51 5.26; H4 0.92 1.56 6.49; H5 1.72 1.93 4.94; C6 -1.62 -0.84 5.41; H7 -2.51 -0.21 5.24; H8 -1.82 -1.83 4.97; H9 -1.52 -0.98 6.51; Cl10 1.71 -1.62 5.09; Al(l) 0.09 -0.08 1.99; Al(l) 2.11 -2.06 2.86"}, "run_times": ["a search for a fragment's layers with the learned potential PET-MAD (116 atoms): 3,541 s on 16 vCPUs (AMD EPYC).", "anneals by molecular dynamics, and relaxations with a learned potential, and not DFT (111 atoms): 121 s on one shared H100.", "relaxations with a learned potential, and not DFT, 2 runs (111 to 121 atoms): 2 to 39 s each on one shared H100.", "rev-vdW-DF2 relaxation of a slab in our DFT code, 13 runs (111 to 121 atoms): 81 to 1,411 s each on 16 vCPUs (AMD EPYC, Intel Xeon).", "rev-vdW-DF2 single point on a slab in our DFT code, with a search for lower electronic states, 4 runs (111 to 121 atoms): 62 to 713 s each on 16 vCPUs (AMD EPYC, Intel Xeon).", "a search for a fragment's poses with the learned potential PET-MAD (121 atoms): 1,007 s on 16 vCPUs (AMD EPYC).", "r²SCAN+rVV10 single point on a slab in our DFT code, with a search for lower electronic states, 2 runs (111 to 121 atoms): 134 to 246 s each on 16 vCPUs (AMD EPYC, Intel Xeon).", "optB88-vdW single point on a slab in our DFT code, with a search for lower electronic states, 2 runs (111 to 121 atoms): 56 to 158 s each on 16 vCPUs (AMD EPYC, Intel Xeon).", "RPBE single point on a slab in our DFT code, with a search for lower electronic states, 2 runs (111 to 121 atoms): 63 to 72 s each on 16 vCPUs (AMD EPYC, Intel Xeon).", "rev-vdW-DF2 force constants of an adsorbate by finite differences in our DFT code, 2 runs (121 atoms): 1,651 to 1,943 s each on 16 vCPUs (AMD EPYC, Intel Xeon)."]}